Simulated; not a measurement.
{"formula": "Mg3HgBr8", "space_group": "R-3m", "property": "refractive index and optical absorption", "method": {"name": "r²SCAN+rVV10 by independent particles, moved to HSE06's gap, without excitons, local fields, phonons or spin–orbit coupling", "program": "dft", "known_error": "In our tests on 54 crystals with direct gaps over 1.2 eV, it missed the refractive index measured below the gap by 3% on average, while Abbe numbers were about a quarter too high, and absorption near the edge was often only half the measured."}, "notes": ["Local fields would lower the index and the absorption most for light polarised perpendicular to its layers. In our tests on four layered semiconductors, that index less the one within the layers was 0.2 to 0.6 too high, so a large birefringence may be half the real one, and a small one many times too small or of the wrong sign. If p, d or f levels of Hg form a band edge, spin–orbit coupling mixes them, which can brighten a weak or forbidden transition, though not one that parity forbids, and can shrink the spread between polarisations.", "The onsets share the error of HSE06's gap. In our tests on 150 semiconductors to which it gave 1 to 4 eV, HSE06 missed the measured gap by 0.3 eV on average, and was up to about 1 eV too narrow in ionic ones.", "The remaining notes are on the crystal's structure and ground state.", "The gap of a halide in r²SCAN+rVV10 is typically 25 to 35% too narrow, by our tests."], "caution": "Some of these results are doubtful; see the notes after them.", "values": {"refractive_index_at_long_wavelengths": 1.93, "electronic_permittivity": 3.73, "refractive_index_at_589_nm": 1.98, "refractive_index_at_589_nm_by_polarisation": {"across c": 2.0, "along c": 1.95}, "birefringence_at_long_wavelengths": 0.047, "birefringence_at_589_nm": 0.056, "abbe_number": 22, "onset_of_direct_absorption_at_1_per_μm_eV": 3.45, "onset_above_band_gap_eV": 0.6, "onset_of_direct_absorption_at_10_per_μm_eV": 4.53, "direct_absorption_at_589_nm_per_μm": 0, "efficiency_of_an_ideal_solar_cell_0.5_μm_thick_by_direct_absorption_percent": 1.7}, "structure": {"cell": {"a": 7.774, "c": 18.873}, "sites": [["Mg", "9d", 0.5, 0, 0.5], ["Hg", "3b", 0, 0, 0.5], ["Br", "6c", 0, 0, 0.2459], ["Br", "18h", 0.1597, 0.8403, 0.0854]], "relaxed_in": "r²SCAN+rVV10", "starting_structure": "a calculated one from the Alexandria database"}, "ground_state": {"method": "r²SCAN+rVV10", "program": "dft", "energy_above_hull_meV_per_atom": 16, "magnetic_order": "none"}, "notes_on_the_results": {"notes": ["Every transition is moved up by 0.71 eV, which makes the least direct gap 2.87 eV, as in HSE06. The band gap in HSE06 is 2.84 eV, and without phonons nothing is absorbed between the two.", "The transition across r²SCAN+rVV10's least direct gap, at Γ, is forbidden or nearly so: its Kane energy 2|p|²/m is under 0.01 eV. The first transition at that point whose mean Kane energy is 1 eV or more lies 0.62 eV higher.", "Direct absorption that is under 1 per μm, but can still matter in a thick piece, begins at the least direct gap of 2.87 eV.", "Some polarisation reaches 1 per μm at 3.34 eV, and at 3.48 eV all of them do, a spread of 0.15 eV. By axis, it is first reached at 3.48 eV across c and 3.34 eV along c.", "Up to 10 eV, the mean ε₂, smoothed by 0.1 eV, has peaks of 2.3 at 5.3 eV and 6.4 at 8.3 eV.", "Sunlight (AM1.5G) offers 2.8 mA/cm² above the band gap of 2.84 eV, of which a film 500 nm thick on a mirror, with no reflection at its front, absorbs 0.8. With only the radiative loss of a perfect absorber with that gap, a film's efficiency would be 1.7%.", "Spin–orbit coupling, which is left out, narrows the least direct gap by 0.05 eV, and may move the onsets by as much.", "The remaining notes are on the crystal's structure and ground state.", "The crystal's relaxation began in space group C2/m with 12 atoms in the primitive cell, and ended within 0.03 Å of the higher symmetry of space group R-3m."]}, "run_times": {"this_property": ["HSE06 single point with band energies (12 atoms, 3×3×3 k-mesh, bands at 6 k-points): 26 s on 16 vCPUs (Intel Xeon).", "r²SCAN+rVV10 single point with independent-particle optics (12 atoms, 60 k-points, 112 bands, k·p interpolation between the k-points): 80 s on 4 vCPUs (Intel Xeon).", "r²SCAN+rVV10 single point with independent-particle optics (12 atoms, 60 k-points, 1 k-point for the optics, 23 empty bands): 50 s on 4 vCPUs (Intel Xeon).", "Together these used 16 vCPU-minutes."]}}